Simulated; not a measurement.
{"formula": "Hf2Pd", "space_group": "I4/mmm", "property": "phonon-limited electrical resistivity", "method": {"name": "Harmonic phonons and their coupling to the electrons by linear response in r²SCAN, without spin–orbit coupling, and then the Boltzmann equation, whose result our own script scales to the converged plasma energy", "program": "dft", "known_error": "In our tests it gave 0.35 to 1.6 times the measured resistivities of 37 compounds, and typically 0.85 times."}, "notes": ["The mesh of phonons stands for a supercell 13 Å wide. The electrons' smearing of 0.4 eV, with which the phonons were calculated, can hide a weak charge-density wave. For the sums over the Fermi surface, the phonons and their coupling were interpolated onto a much denser mesh.", "The resistivity that is given without an axis is the inverse of the conductivity's mean over directions, the mean free path is a mean too, and the plasma energy a root mean square.", "In our tests on 20 superconductors, λ in r²SCAN was typically 1.5 times the value inferred from experiment."], "caution": "Some of these results are doubtful; see the notes after them.", "structure": {"cell": {"a": 3.268, "c": 10.824}, "sites": [["Hf", "4e", 0, 0, 0.3419], ["Pd", "2a", 0, 0, 0]], "relaxed_in": "r²SCAN", "starting_structure": "a measured one from the Crystallography Open Database"}, "values": {"resistivity_300K_microohm_cm": 17, "resistivity_by_axis_300K_microohm_cm": {"a": 16, "c": 19}, "resistivity_rise_300K_percent_per_K": 0.35, "resistivity_77K_microohm_cm": 3.4, "resistivity_of_8nm_wire_along_best_of_three_axes_300K_microohm_cm": 31, "current_weighted_mean_free_path_300K_nm": 8.0, "drude_lifetime_300K_fs": 13, "electronic_thermal_conductivity_by_wiedemann_franz_300K_W_per_m_K": 43, "plasma_energy_eV": 4.8, "plasma_energy_by_axis_eV": {"a": 4.8, "c": 4.6}, "root_mean_square_fermi_speed_1e6_m_per_s": 0.55, "states_of_both_spins_at_fermi_level_per_eV_per_atom": 0.56, "electron_phonon_coupling_lambda": 0.36, "transport_electron_phonon_coupling": 0.35, "phonon_energy_below_which_half_of_the_transport_coupling_lies_meV": 11, "phonon_energy_below_which_half_of_the_resistivity_at_77K_lies_meV": 11}, "ground_state": {"method": "r²SCAN", "program": "dft", "energy_above_hull_meV_per_atom": 0, "magnetic_order": "none"}, "notes_on_the_results": {"notes": ["In μΩ cm, the resistivity is 1207 times the transport coupling, λ_tr, over the square of the plasma energy in eV, times 0.98 for how fully 300 K excites the phonons, and times 0.95 for the rest: the current favours the states that scatter least, and the bands change within kT of the Fermi level. The rise with temperature and the value at 77 K are by Ziman's formula, which at 77 K lay 10 to 80% above the full Boltzmann equation in our tests.", "The wire is a square one along a, the best of three directions at right angles, whose walls scatter every electron diffusely. Wires in other directions may differ: in our two tests on cubic metals, they gave up to 7% more in NiAl, and about twice as much in ReO₃.", "The mean free path isn't scaled to the converged plasma energy, and its convergence with the mesh for the Fermi surface wasn't checked. With an eighth of the points on the mesh for the Fermi surface, the resistivity comes out within 1%, and the wire's differs by under 1%. The full mesh's density of states is within 3% of the converged one. The phonons' own mesh wasn't refined. At q = (0.5, 0, 0.5) in the reciprocal axes of the cell that is given, where a distortion would double the primitive cell, the phonons are merely interpolated, so an instability there could be missed."]}, "run_times": {"this_property": ["r²SCAN single point (3 atoms, 147 k-points): 3 s on 4 vCPUs (AMD EPYC 9R45).", "r²SCAN relaxation, 2 runs (3 atoms, 5 steps): 13 s (800 k-points) and 27 s (3,888 k-points) on 4 vCPUs.", "r²SCAN DFPT electron–phonon coupling with its ground state, Boltzmann resistivity and Eliashberg equations (3 atoms, 864 k-points, 32-point q-mesh, 16,384-point fine k- and q-mesh): 23 min on 60 vCPUs (Intel Xeon).", "Together these used 23 vCPU-hours."]}}